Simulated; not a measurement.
{"formula": "FeRhIr6", "space_group": "P4/mmm", "property": "Bader charges", "method": {"name": "r²SCAN, with Bader's analysis of the density", "program": "our DFT code", "known_error": "In our tests on over 100 crystals, our DFT code's and VASP's mean charges of an element differed by 0.01 e in the median, and by about 0.3 e at most, in perchlorates, where our DFT code's match a calculation with all the electrons."}, "notes": ["Sites are numbered by element in the order of the structure's list, and are given only where an element's atoms differ by 0.05 e or more.", "A Bader charge is not an oxidation state: in a salt it's usually smaller, and in an alloy it also counts how the atoms share the space.", "Our own script averages the atoms' charges, and gives any maximum of the density on a bond between two like atoms of a non-metal or metalloid to those atoms.", "Electrons between the atoms, as in an electride, count as an atom's unless the density has a maximum there.", "The values leave out spin–orbit coupling.", "The remaining notes are on the crystal's structure and ground state.", "r²SCAN puts the magnetic metals Cr, Fe and Co too low in energy beside many of their compounds, so one that has been made can seem unstable, most of all where that element is among its competing phases.", "r²SCAN can give a metal moments that are too large, or that the real one lacks, and can choose the wrong order."], "structure": {"cell": {"a": 3.819, "c": 7.64}, "sites": [["Fe", "1a", 0, 0, 0], ["Rh", "1b", 0, 0, 0.5], ["Ir", "1c", 0.5, 0.5, 0], ["Ir", "1d", 0.5, 0.5, 0.5], ["Ir", "4i", 0, 0.5, 0.2488]], "relaxed_in": "r²SCAN", "starting_structure": "a calculated one from the Alexandria database"}, "values": {"mean_charges_e": {"Fe": 0.9, "Rh": 0.19, "Ir": -0.18}, "charges_of_unlike_sites_e": {"Ir1": -0.27, "Ir2": -0.09, "Ir3": -0.18}, "mean_basin_volumes_Å3": {"Fe": 9.1, "Rh": 12.6, "Ir": 15.0}}, "ground_state": {"method": "r²SCAN", "program": "our DFT code", "energy_above_hull_meV_per_atom": 25, "magnetic_order": "antiferromagnetic"}, "run_times": {"this_property": ["Our DFT code, r²SCAN single point with Bader charges (16 atoms, 400 k-points, spin-polarised): 46 s on 16 vCPUs (AMD EPYC)."]}}